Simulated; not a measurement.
{"material": "amorphous SiO₂/largely crystalline HfO₂ with an oxide layer of 75% In and 25% Ta", "family": "dipole layers between amorphous silica and largely crystalline hafnia", "design": {"dopant": "Ta", "codopant": "In", "share": 75}, "added_cations_1e14_per_cm2": {"In": 5.44, "Ta": 1.81}, "method": "Learned potentials made this structure. NEP89 quenched the two films, and PET-MAD relaxed them, and then, with every mass set to 25 u, melted the middle of the stack at 5000 K, held it at 3200 K for 4.5 ps, cooled it to 1400 K in 9 ps and then to 100 K, and relaxed it. r²SCAN at 500 eV (PAW, Γ point, dipole correction) then relaxed it for up to 12 steps, towards 0.12 eV/Å. Atoms tagged 0 stayed where the potentials put them, and those tagged 2 moved as one body. The undoped stacks' and crystalline oxides' values were calculated beforehand in the DFT code, with the same PAW files. A threshold shift is the vacuum step of a blank, which is the same stack with a layer of HfO₂, less this stack's.", "check_against_measurements": "This method missed its check: for six elements, differences between mean shifts were 0.32 V off, where 0.25 was allowed and predicting no change gives 0.44. That supports a large change's direction, and not its size. The other quantities are unchecked. No measured shift was compared for In.", "limits": "There is no silicon channel, gate metal or fixed charge, and the layer was put at the interface by hand. The potentials have no explicit long-range electrostatics. PET-MAD's energies favour large dipoles more than r²SCAN's do, so it probably exaggerates differences between layers. The slab's free faces can set its gap. The melt's height is fixed by an assumed volume for each oxide, which the added thickness mostly repeats.", "note": "This is one small glass. Its step scatters from glass to glass by 0.6 to 1.2 V, depending on the layer, so only the mean of many is a prediction. A state's shares are as the DFT code divides it among the atoms, and another division would give other shares.", "zero_of_the_shifts": "The blank only adds HfO₂ to HfO₂, which should shift nothing, yet its vacuum step lies 0.26 ± 0.05 V from that of the stack with no layer, for an unknown cause. So the zero of these shifts is unsure by about that much, and those from the blank were mostly more negative than the measured ones. This layer's mean shift is negative from the blank and positive from the stack with no layer, so the calculation doesn't show which way it moves a threshold.", "threshold_shift_of_all_cells_V": {"mean": -0.159, "standard_error": 0.066, "cells": 127, "mean_from_the_stack_with_no_layer": 0.106}, "r2SCAN": {"vacuum_step_hafnia_less_silica_eV": -1.281, "slab_gap_eV": 3.25, "highest_filled_state_shares": {"Si": 0.0, "O": 0.95, "Hf": 0.04, "In": 0.0, "Ta": 0.0}, "lowest_empty_state_shares": {"Si": 0.03, "O": 0.54, "Hf": 0.07, "In": 0.34, "Ta": 0.02}, "threshold_shift_V": -0.246, "largest_force_left_eV_per_angstrom": 0.289, "dopants": {"In": {"effective_coordination_number": 4.56, "oxygen_bond_angstrom": 2.129, "share_of_its_oxygens_on_Si": 0.42, "share_of_its_oxygens_on_Hf": 0.58}, "Ta": {"effective_coordination_number": 4.51, "oxygen_bond_angstrom": 1.916, "share_of_its_oxygens_on_Si": 0.0, "share_of_its_oxygens_on_Hf": 0.9}}, "Si_O_Si_bridges": 42, "oxygens_on_one_Si": 12, "O_O_bonds": 0}, "structure_from_the_learned_potentials": {"cell_angstrom": [10.5, 10.5, 29.0], "elements": "Si Si O O Si O Si O Si Si O O O O O O Si O O Si O O Si O O O O O Si O O O O Si O O Si Si O O Si O Si Si O O Si Si O O O O O O Si O O O O O O O Si O O Si O Si Si O O Si O O O Hf Hf O Hf Hf O Hf Hf O O O O O O Hf O O O O O O O O O Hf Hf O O O Hf Hf O O O Hf O O O O Hf O Hf O O Hf Hf O Hf Hf Hf Hf O O O O O Hf O Hf O O O O O Hf O O O Hf O O In In O O O In Ta Ta O O O O In In O O In O O O", "tags": "1010111100011110001000011011000000011001111000111010100111000110000100011122122211121221221112212221211211121222212111221211212111222211212111221111111111111111111111", "positions_angstrom": [[1.498, 6.415, 12.719], [3.743, 7.962, 6.075], [2.334, 7.787, 12.853], [6.683, 7.696, 7.97], [9.847, 7.132, 14.952], [1.182, 7.797, 9.404], [7.055, 0.286, 13.458], [2.722, 5.645, 9.123], [7.82, 4.75, 7.128], [2.595, 2.684, 7.405], [5.491, 1.182, 6.242], [3.505, 0.512, 13.373], [5.241, 5.051, 12.382], [5.998, 1.34, 12.75], [6.64, 9.892, 9.963], [7.615, 5.301, 8.647], [2.109, 6.927, 8.385], [10.08, 1.79, 8.241], [6.124, 6.688, 10.425], [6.416, 6.373, 8.855], [4.412, 10.348, 8.204], [3.906, 3.559, 7.724], [4.159, 0.345, 6.667], [7.556, 9.653, 12.373], [5.789, 7.412, 13.11], [9.396, 4.462, 6.965], [3.779, 2.801, 12.551], [4.468, 0.788, 10.707], [6.806, 7.455, 6.358], [1.114, 6.364, 7.253], [6.284, 1.548, 8.738], [2.072, 2.208, 8.841], [2.573, 7.153, 5.223], [4.028, 4.717, 8.845], [5.128, 5.672, 8.192], [8.442, 1.111, 11.004], [10.449, 8.852, 9.231], [6.64, 1.864, 7.173], [7.368, 5.939, 6.103], [2.58, 5.127, 12.532], [9.509, 2.322, 11.206], [0.483, 6.284, 11.492], [8.009, 10.045, 10.869], [9.496, 8.738, 6.43], [3.752, 9.564, 5.775], [1.523, 3.654, 6.731], [4.467, 1.273, 12.259], [0.767, 1.332, 9.249], [4.15, 4.063, 10.332], [0.493, 5.216, 5.035], [8.675, 3.456, 16.308], [6.892, 3.44, 6.896], [9.159, 3.548, 10.231], [9.544, 8.254, 7.992], [1.056, 6.641, 5.661], [9.884, 6.153, 16.297], [9.284, 9.137, 10.365], [0.816, 10.224, 9.047], [3.296, 7.754, 7.64], [2.926, 1.389, 6.514], [8.011, 1.134, 6.775], [8.294, 0.955, 14.139], [3.886, 4.364, 11.913], [10.473, 7.84, 5.478], [5.292, 7.533, 5.743], [9.605, 1.288, 6.747], [10.063, 10.273, 6.365], [5.428, 0.352, 9.416], [0.107, 3.94, 6.027], [7.954, 8.522, 5.888], [10.096, 2.412, 5.639], [6.26, 6.284, 12.031], [8.436, 10.157, 19.808], [3.888, 4.213, 18.023], [2.062, 3.95, 22.148], [8.781, 0.449, 23.53], [7.638, 2.166, 17.528], [4.78, 7.455, 21.954], [3.535, 0.451, 23.539], [6.196, 2.201, 22.429], [3.026, 6.295, 16.152], [0.052, 7.372, 19.542], [0.155, 10.217, 16.299], [10.032, 3.953, 21.943], [0.796, 2.208, 20.368], [10.031, 0.452, 21.947], [4.831, 2.204, 23.906], [5.824, 9.252, 20.362], [4.78, 0.455, 21.951], [0.948, 5.701, 22.429], [9.269, 5.601, 18.925], [7.752, 5.828, 12.3], [9.008, 2.403, 19.162], [10.029, 7.452, 21.944], [2.061, 7.453, 22.149], [7.358, 7.578, 18.835], [10.079, 2.204, 23.904], [7.639, 9.202, 23.953], [7.638, 5.697, 23.958], [5.35, 0.086, 16.456], [6.195, 9.201, 22.431], [9.705, 8.591, 17.938], [1.064, 3.857, 18.32], [2.388, 2.201, 23.965], [10.212, 3.956, 19.801], [10.223, 0.592, 19.756], [0.989, 0.747, 18.044], [2.389, 9.202, 23.964], [0.809, 5.699, 20.374], [3.533, 7.451, 23.541], [7.31, 0.451, 22.138], [4.781, 3.959, 21.954], [2.06, 0.451, 22.151], [0.636, 9.22, 20.244], [0.948, 2.201, 22.433], [6.062, 2.15, 20.309], [6.443, 7.88, 14.925], [4.42, 8.571, 15.666], [10.08, 9.197, 23.904], [8.784, 7.448, 23.53], [5.129, 3.761, 19.63], [7.637, 2.199, 23.952], [4.944, 0.48, 19.767], [5.617, 7.378, 19.726], [0.947, 9.2, 22.432], [2.308, 2.28, 17.794], [7.311, 3.951, 22.139], [4.493, 6.928, 18.209], [4.513, 4.062, 15.22], [6.788, 9.018, 16.689], [7.307, 7.449, 22.146], [3.533, 3.951, 23.54], [10.079, 5.698, 23.901], [8.784, 3.948, 23.528], [5.908, 5.522, 20.318], [8.853, 0.421, 17.182], [4.83, 5.702, 23.915], [3.683, 2.052, 19.308], [2.387, 5.702, 23.96], [3.108, 8.209, 17.339], [6.349, 1.698, 16.074], [9.67, 3.108, 12.669], [4.832, 9.204, 23.91], [6.193, 5.699, 22.437], [0.488, 6.292, 14.062], [2.028, 9.365, 16.069], [2.98, 9.109, 14.192], [9.381, 5.108, 11.466], [10.249, 8.673, 15.1], [6.276, 6.129, 16.219], [6.564, 3.904, 18.139], [3.158, 2.48, 14.709], [4.557, 5.249, 16.575], [7.988, 9.319, 18.206], [6.377, 0.495, 18.286], [3.578, 1.315, 16.403], [0.454, 1.664, 10.799], [1.519, 7.198, 18.173], [9.498, 2.479, 14.639], [1.226, 5.327, 16.841], [8.264, 7.183, 14.633], [0.548, 1.208, 15.125], [8.055, 5.402, 17.246], [4.061, 9.771, 18.254], [6.112, 9.934, 14.483], [1.885, 3.454, 16.01]]}, "structure_after_r2SCAN": {"cell_angstrom": [10.5, 10.5, 29.0], "elements": "Si Si O O Si O Si O Si Si O O O O O O Si O O Si O O Si O O O O O Si O O O O Si O O Si Si O O Si O Si Si O O Si Si O O O O O O Si O O O O O O O Si O O Si O Si Si O O Si O O O Hf Hf O Hf Hf O Hf Hf O O O O O O Hf O O O O O O O O O Hf Hf O O O Hf Hf O O O Hf O O O O Hf O Hf O O Hf Hf O Hf Hf Hf Hf O O O O O Hf O Hf O O O O O Hf O O O Hf O O In In O O O In Ta Ta O O O O In In O O In O O O", "tags": "1010111100011110001000011011000000011001111000111010100111000110000100011122122211121221221112212221211211121222212111221211212111222211212111221111111111111111111111", "positions_angstrom": [[1.966, 6.018, 12.768], [3.743, 7.962, 6.075], [2.838, 7.362, 12.791], [6.683, 7.696, 7.97], [10.462, 6.573, 15.007], [1.21, 7.762, 9.435], [7.418, -0.093, 13.366], [2.731, 5.641, 9.134], [7.82, 4.75, 7.128], [2.595, 2.684, 7.405], [5.491, 1.182, 6.242], [4.034, 0.057, 13.309], [5.576, 4.786, 12.274], [6.408, 1.099, 12.829], [6.853, 9.77, 9.655], [7.615, 5.301, 8.647], [2.109, 6.927, 8.385], [10.08, 1.79, 8.241], [6.062, 6.687, 10.413], [6.416, 6.373, 8.855], [4.412, 10.348, 8.204], [3.906, 3.559, 7.724], [4.159, 0.345, 6.667], [7.577, 9.36, 12.115], [5.888, 7.184, 13.162], [9.396, 4.462, 6.965], [4.191, 2.45, 12.437], [4.794, 0.482, 10.725], [6.806, 7.455, 6.358], [1.114, 6.364, 7.253], [6.284, 1.548, 8.738], [2.072, 2.208, 8.841], [2.573, 7.153, 5.223], [4.028, 4.717, 8.845], [5.128, 5.672, 8.192], [8.45, 1.001, 10.918], [10.528, 8.837, 9.178], [6.64, 1.864, 7.173], [7.368, 5.939, 6.103], [2.925, 4.69, 12.54], [9.516, 2.201, 11.188], [0.763, 5.993, 11.708], [8.102, 9.926, 10.702], [9.496, 8.738, 6.43], [3.752, 9.564, 5.775], [1.523, 3.654, 6.731], [4.911, 0.968, 12.246], [0.789, 1.292, 9.208], [4.286, 3.962, 10.254], [0.493, 5.216, 5.035], [9.561, 2.749, 16.26], [6.892, 3.44, 6.896], [9.156, 3.511, 10.343], [9.544, 8.254, 7.992], [1.056, 6.641, 5.661], [10.439, 5.551, 16.311], [9.448, 9.098, 10.348], [0.894, 10.198, 8.92], [3.296, 7.754, 7.64], [2.926, 1.389, 6.514], [8.011, 1.134, 6.775], [8.855, 0.315, 13.877], [4.226, 4.018, 11.868], [10.473, 7.84, 5.478], [5.292, 7.533, 5.743], [9.605, 1.288, 6.747], [10.063, 10.273, 6.365], [5.57, 0.227, 9.317], [0.107, 3.94, 6.027], [7.954, 8.522, 5.888], [10.096, 2.412, 5.639], [6.367, 6.174, 11.943], [9.381, 9.461, 19.639], [4.772, 3.51, 17.888], [3.115, 3.261, 21.937], [9.835, -0.24, 23.319], [8.553, 1.525, 17.461], [5.833, 6.766, 21.744], [4.588, -0.238, 23.329], [7.249, 1.512, 22.219], [3.768, 5.634, 15.966], [0.954, 6.682, 19.437], [1.092, 9.708, 16.054], [11.086, 3.264, 21.733], [1.838, 1.528, 20.11], [11.084, -0.237, 21.737], [5.884, 1.515, 23.695], [6.856, 8.554, 20.143], [5.834, -0.234, 21.741], [2.002, 5.012, 22.219], [10.087, 4.97, 18.984], [7.921, 5.982, 12.088], [9.949, 1.695, 19.073], [11.083, 6.763, 21.734], [3.114, 6.764, 21.939], [8.063, 6.832, 18.421], [11.132, 1.515, 23.693], [8.692, 8.513, 23.743], [8.691, 5.008, 23.748], [6.102, -0.45, 16.39], [7.249, 8.512, 22.221], [10.494, 7.828, 17.918], [1.908, 3.324, 18.194], [3.441, 1.512, 23.754], [11.095, 3.315, 19.649], [11.178, -0.095, 19.561], [1.867, 0.117, 17.828], [3.442, 8.513, 23.754], [1.818, 5.021, 20.193], [4.586, 6.762, 23.331], [8.364, -0.238, 21.927], [5.834, 3.27, 21.743], [3.114, -0.238, 21.941], [1.651, 8.549, 20.046], [2.001, 1.512, 22.222], [7.052, 1.478, 20.098], [7.152, 7.286, 14.872], [5.251, 7.887, 15.7], [11.133, 8.508, 23.693], [9.838, 6.758, 23.32], [6.049, 3.084, 19.494], [8.69, 1.51, 23.742], [5.876, -0.21, 19.625], [6.407, 6.7, 19.54], [2.0, 8.511, 22.222], [3.16, 1.737, 17.846], [8.364, 3.262, 21.929], [5.177, 6.27, 18.129], [5.125, 3.315, 15.033], [7.718, 8.479, 16.378], [8.36, 6.76, 21.935], [4.586, 3.262, 23.33], [11.133, 5.009, 23.69], [9.837, 3.259, 23.318], [6.87, 4.877, 20.113], [9.756, -0.263, 17.044], [5.884, 5.013, 23.705], [4.636, 1.402, 19.256], [3.441, 5.013, 23.75], [3.874, 7.588, 17.208], [7.186, 1.112, 16.047], [9.733, 2.861, 12.704], [5.886, 8.515, 23.7], [7.247, 5.01, 22.226], [1.209, 5.778, 14.245], [2.869, 8.733, 15.807], [4.125, 8.4, 13.943], [9.559, 4.968, 11.68], [10.808, 8.116, 15.187], [6.925, 5.495, 16.006], [7.5, 3.279, 18.045], [3.582, 1.707, 14.661], [5.248, 4.531, 16.338], [8.85, 8.666, 18.037], [7.275, -0.219, 18.148], [4.352, 0.742, 16.399], [0.457, 1.554, 10.758], [2.283, 6.517, 17.935], [10.05, 1.828, 14.478], [1.894, 4.737, 16.602], [8.955, 6.541, 14.439], [1.306, 0.695, 14.798], [8.709, 4.935, 17.384], [4.881, 9.118, 18.191], [6.528, 9.497, 14.394], [2.61, 2.839, 16.009]]}, "run_times": ["melt and quench of 2 cells with the learned potential PET-MAD, 64 runs (166 atoms): 2,047 to 6,101 s each on 4 vCPUs (AMD EPYC, Intel Xeon).", "r²SCAN relaxation, 128 runs (166 atoms): 127 to 1,337 s each on 16 vCPUs (AMD EPYC, Intel Xeon).", "HSE06 single point, 4 runs (166 atoms): 655 to 1,292 s each on 16 vCPUs (AMD EPYC, Intel Xeon)."]}